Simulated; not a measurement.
{"formula": "Ta6RhPt", "space_group": "Pm-3", "property": "Bader charges", "method": {"name": "r²SCAN, with Bader's analysis of the density", "program": "our DFT code", "known_error": "In our tests on over 100 crystals, our DFT code's and VASP's mean charges of an element differed by 0.01 e in the median, and by about 0.3 e at most, in perchlorates, where our DFT code's match a calculation with all the electrons."}, "notes": ["A Bader charge is not an oxidation state: in a salt it's usually smaller, and in an alloy it also counts how the atoms share the space.", "Our own script averages the atoms' charges, and gives any maximum of the density on a bond between two like atoms of a non-metal or metalloid to those atoms.", "Electrons between the atoms, as in an electride, count as an atom's unless the density has a maximum there.", "The values leave out spin–orbit coupling."], "values": {"mean_charges_e": {"Ta": 0.67, "Rh": -1.8, "Pt": -2.2}, "mean_basin_volumes_Å3": {"Ta": 15.5, "Rh": 20.7, "Pt": 22.7}}, "structure": {"cell": {"a": 5.15}, "sites": [["Ta", "6f", 0.2493, 0, 0.5], ["Rh", "1a", 0, 0, 0], ["Pt", "1b", 0.5, 0.5, 0.5]], "relaxed_in": "r²SCAN", "starting_structure": "a calculated one from the Open Quantum Materials Database"}, "ground_state": {"method": "r²SCAN", "program": "our DFT code", "energy_above_hull_meV_per_atom": 0, "magnetic_order": "none"}, "run_times": {"this_property": ["Our DFT code, r²SCAN single point with Bader charges (8 atoms, 686 k-points): 24 s on 4 vCPUs (AMD EPYC)."]}}